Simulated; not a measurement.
{"formula": "CoPdBr4", "space_group": "C2/c", "property": "magnetic ground state among collinear orders", "method": {"name": "r²SCAN+U+rVV10 (U = 2.3 eV on Co)", "program": "dft", "known_error": "On oxides and halides with a U in our tests, it told rightly whether a magnet has a net moment or is an antiferromagnet in 158 of 184, missed measured ordered moments by 0.3 μB on average, and gave an order to 10 of 11 that really have none. Its competing phases and elements may have used any of our builds. Put on one zero, their energies agreed within 0.13 meV per atom in nine of ten, but about one magnetic run in fifty ended in another state."}, "notes": ["The moments are spins alone, and a site's is that within a sphere whose radius is about 0.4 of its atom's shortest bond.", "A label such as Br1 counts that element's sites, in the structure's order.", "In our tests on five chlorides and bromides, the gap in r²SCAN with a U was up to 1.5 eV too narrow."], "caution": "Some of these results are doubtful; see the notes after them.", "structure": {"cell": {"a": 7.139, "b": 14.398, "c": 6.979, "beta": 119.56}, "sites": [["Co", "4e", 0, 0.063, 0.25], ["Pd", "4e", 0, 0.5592, 0.25], ["Br", "8f", 0.2331, 0.0617, 0.6963], ["Br", "8f", 0.2483, 0.1796, 0.226]], "relaxed_in": "r²SCAN+U+rVV10 (U = 2.3 eV on Co)", "starting_structure": "a calculated one from the Alexandria database"}, "values": {"magnetic_order": "antiferromagnetic", "kind_of_order_is_decided_in_this_method": true, "net_moment_μB_per_formula_unit": 0.0, "site_moments_μB": {"Co": [2.64, -2.64], "Br1": [0.06, -0.06], "Br2": [0.04, -0.04]}, "list_of_orders": [{"order": "the ground state's order (spins opposed in none of the Co–Co pairs at 3.93 Å, half at 6.45 Å and all at 6.47 Å)", "energy_meV_per_magnetic_atom": -3.7}, {"order": "spins opposed in half of the Co–Co pairs at 3.93 Å, none at 6.45 Å and half at 6.47 Å", "energy_meV_per_magnetic_atom": -3.1}, {"order": "spins opposed in half of the Co–Co pairs at 3.93 Å, all at 6.45 Å and half at 6.47 Å", "energy_meV_per_magnetic_atom": -3.0}, {"order": "spins opposed in all of the Co–Co pairs at 3.93 Å, half at 6.45 Å and none at 6.47 Å", "energy_meV_per_magnetic_atom": -2.4}, {"order": "parallel spins", "energy_meV_per_magnetic_atom": 0}]}, "ground_state": {"method": "r²SCAN+U+rVV10", "program": "dft", "energy_above_hull_meV_per_atom": 36}, "notes_on_the_results": {"notes": ["By their coarse meshes of k-points, the list's energies can be several meV off.", "Spins are parallel out to 3.93 Å, and opposed in half of the Co–Co pairs at 6.45 Å and in all at 6.47 Å.", "This is the lowest state found from 15 collinear starts. The list's distances and energies, per Co, are from rougher runs with fewer k-points, on the structure relaxed from parallel spins. With the two compared states relaxed and with the full k-points, this state lies 3.7 meV per Co below parallel spins. The list leaves out further states, from −0.3 up.", "The electrons with a U may settle in several states, and this is the lowest that a search found in this cell."]}}